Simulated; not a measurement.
{"formula": "CrTiN2", "space_group": "R-3m", "property": "magnetic ground state among collinear orders", "method": {"name": "r²SCAN", "program": "dft", "known_error": "On metals of V to Ni other than oxides and halides in our tests, it told rightly whether a magnet has a net moment or is an antiferromagnet in 82 of 96, made strong magnets' net moments 14% too large on average, and gave moments to 13 of 22 that have no magnetic order. Its competing phases and elements may have used any of our builds. Put on one zero, their energies agreed within 0.13 meV per atom in nine of ten, but about one magnetic run in fifty ended in another state."}, "notes": ["The moments are spins alone, and a site's is that within a sphere whose radius is about 0.4 of its atom's shortest bond.", "Moments that are too large can reverse the polarisation's sign, as they do in iron.", "In our tests r²SCAN made most magnetic metals' net moments too large, a few by over half. A weak moment can be several times too large, and even a large one may not be real."], "caution": "Some of these results are doubtful; see the notes after them.", "values": {"magnetic_order": "ferrimagnetic", "kind_of_order_is_decided_in_this_method": true, "net_moment_μB_per_formula_unit": 2.03, "magnetisation_T": 0.65, "site_moments_μB": {"Cr": 2.23, "Ti": -0.4}, "spin_polarisation_at_fermi_level_percent": -81, "list_of_orders": [{"order": "parallel spins on Cr with Ti opposed", "energy_meV_per_magnetic_atom": 0}, {"order": "spins opposed in none of the Cr–Cr pairs at 2.99 Å, half at 5.04 Å and none at 5.18 Å (0.4 μB on only half of the Ti)", "energy_meV_per_magnetic_atom": 76}, {"order": "spins opposed in 1/3 of the Cr–Cr pairs at 2.99 Å, 1/6 at 5.04 Å and 2/3 at 5.18 Å (0.4 μB on only half of the Ti)", "energy_meV_per_magnetic_atom": 112}, {"order": "spins opposed in none of the Cr–Cr pairs at 2.99 Å, all at 5.04 Å and none at 5.18 Å (no moment on Ti)", "energy_meV_per_magnetic_atom": 134}]}, "structure": {"cell": {"a": 2.993, "c": 14.196}, "sites": [["Cr", "3a", 0, 0, 0], ["Ti", "3b", 0, 0, 0.5], ["N", "6c", 0, 0, 0.252]], "relaxed_in": "r²SCAN", "starting_structure": "a calculated one from the Materials Project"}, "ground_state": {"method": "r²SCAN", "program": "dft", "energy_above_hull_meV_per_atom": 29}, "notes_on_the_results": {"notes": ["By their coarse meshes of k-points, the list's energies can be several meV off.", "The polarisation is averaged over about 0.1 eV, and is negative since it favours the minority spin.", "The pairs that N bridges at over 140° are Cr–N–Ti at 4.19 Å (179°), all opposed.", "This is the lowest state found from ten collinear starts. The list's distances and energies, per Cr, are from rougher runs with fewer k-points, on the structure relaxed from parallel spins. With the two compared states relaxed and with the full k-points, the best other state of short period whose large spins aren't parallel (spins opposed in none of the pairs at 2.99 Å, all at 5.04 Å and none at 5.18 Å) lies 132 meV per Cr higher. An order that turns over less often, as with two layers up and two down, or unevenly, as with one spin in four, lies closer to parallel spins, at +69 meV per Cr with the full k-points, but isn't counted as the best other state. At least one more order whose period is longer than the shortest in its direction lies closer too, and isn't counted either. The list leaves out further states, from +183 up."]}}